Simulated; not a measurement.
{"formula": "C11H9F3N2O3", "space_group": "P-1", "property": "relaxed structure and formation energy", "method": {"name": "r²SCAN+rVV10", "program": "dft", "known_error": "On molecular and organic crystals with hydrogen in our tests, none with a Hubbard U, it put 14 formation energies 0.1 eV per atom below their measured enthalpies, and made volumes 5% too small, on average. Its competing phases and elements may have used any of our builds. Put on one zero, their energies agreed within 0.13 meV per atom in nine of ten, but about one magnetic run in fifty ended in another state."}, "notes": ["The hull is built from a list of measured and predicted phases of these elements, in the same method. Most of those were relaxed by a learned potential and then loosely by DFT, which in a few left the potential's cell as it was.", "The formation energy leaves out zero-point energy, which matters with so much hydrogen.", "The cohesive energy is relative to free atoms, and not to free molecules.", "An organic compound can lie far above the hull and still keep, since its bonds change only over high barriers.", "The groups are judged by their atoms' distances, and leave out bonds to metals.", "A label such as C1 counts that element's sites, in the structure's order.", "The formation energy is relative to graphite, H₂ molecules, O₂ molecules, N₂ molecules and F₂ molecules.", "Our list of phases has no other structure of this formula, so none was compared.", "In a crystal of molecules, the gap in r²SCAN+rVV10 was typically 35 to 45% narrower than by G₀W₀ in our tests."], "structure": {"cell": {"a": 5.456, "b": 7.6, "c": 14.86, "alpha": 100.77, "beta": 93.36, "gamma": 114.59}, "sites": [["C", "2i", -0.0133, 0.2172, 0.3096], ["C", "2i", 0.0196, 0.5989, 0.8157], ["C", "2i", 0.0798, 0.8251, 0.6057], ["C", "2i", 0.0958, 0.6562, 0.7268], ["C", "2i", 0.2304, 0.739, 0.5589], ["C", "2i", 0.2278, 0.7527, 0.1641], ["C", "2i", 0.2477, 0.5726, 0.6782], ["C", "2i", 0.262, 0.5846, 0.1953], ["C", "2i", 0.2686, 0.3312, 0.098], ["C", "2i", 0.3166, 0.6139, 0.5941], ["C", "2i", 0.3421, 0.1988, 0.0307], ["H", "2i", 0.0167, 0.9224, 0.5764], ["H", "2i", 0.1007, 0.1497, 0.2714], ["H", "2i", 0.181, 0.5729, 0.8492], ["H", "2i", 0.2013, 0.1423, 0.9658], ["H", "2i", 0.3103, 0.4737, 0.7066], ["H", "2i", 0.3292, 0.071, 0.0571], ["H", "2i", 0.363, 0.6448, 0.2674], ["H", "2i", 0.4345, 0.5497, 0.5567], ["H", "2i", 0.4532, 0.7192, 0.9834], ["O", "2i", 0.0146, 0.2471, 0.1208], ["O", "2i", 0.2153, 0.883, 0.4361], ["O", "2i", 0.433, 0.7007, 0.4292], ["N", "2i", 0.2975, 0.7773, 0.4689], ["N", "2i", 0.4207, 0.514, 0.136], ["F", "2i", 0.0757, 0.8168, 0.2168], ["F", "2i", 0.1016, 0.6955, 0.0755], ["F", "2i", 0.4681, 0.9096, 0.169]], "relaxed_in": "r²SCAN+rVV10", "before_relaxation": {"source": "a measured one from the Crystallography Open Database", "space_group": "P-1", "cell": {"a": 5.736, "b": 7.686, "c": 15.026, "alpha": 102.6, "beta": 92.77, "gamma": 110.15}, "sites": [["C", "2i", 0.0006, 0.2351, 0.3039], ["C", "2i", 0.0101, 0.5802, 0.8143], ["C", "2i", 0.0645, 0.8126, 0.6143], ["C", "2i", 0.0864, 0.6414, 0.7289], ["C", "2i", 0.2165, 0.7338, 0.5672], ["C", "2i", 0.2284, 0.757, 0.1741], ["C", "2i", 0.2381, 0.5648, 0.6792], ["C", "2i", 0.2477, 0.5851, 0.2003], ["C", "2i", 0.2669, 0.338, 0.1011], ["C", "2i", 0.3047, 0.6103, 0.598], ["C", "2i", 0.3412, 0.2058, 0.033], ["H", "2i", 0.006, 0.896, 0.5923], ["H", "2i", 0.1041, 0.183, 0.2709], ["H", "2i", 0.1392, 0.5429, 0.8411], ["H", "2i", 0.2484, 0.1812, 0.9739], ["H", "2i", 0.2968, 0.4809, 0.7007], ["H", "2i", 0.3067, 0.0878, 0.0509], ["H", "2i", 0.3209, 0.6211, 0.265], ["H", "2i", 0.4078, 0.5581, 0.5647], ["H", "2i", 0.4828, 0.7381, 0.9702], ["O", "2i", 0.0276, 0.2698, 0.1189], ["O", "2i", 0.198, 0.8809, 0.4503], ["O", "2i", 0.4193, 0.7068, 0.4387], ["N", "2i", 0.2817, 0.7768, 0.4788], ["N", "2i", 0.4028, 0.5078, 0.143], ["F", "2i", 0.0758, 0.824, 0.2223], ["F", "2i", 0.1337, 0.7177, 0.0856], ["F", "2i", 0.4477, 0.8989, 0.1851]]}}, "values": {"formation_energy_eV_per_atom": -0.378, "energy_above_hull_meV_per_atom": 389, "cohesive_energy_eV_per_atom": 4.9, "band_gap_eV": 2.63, "gap_is_direct": false, "least_direct_gap_eV": 2.71, "density_g_per_cm3": 1.67, "volume_Å3_per_atom": 9.71, "magnetic_order": "none", "covalent_groups_of_non_metals_per_formula_unit": {"C11H9F3N2O3": 1}, "dimensions_of_bonding": 0, "is_polar": false, "nearest_neighbours_Å": {"C–H": 1.08, "O–N": 1.23, "C–N": 1.28, "C–F": 1.34, "C–O": 1.36, "C–C": 1.38}, "neighbours": {"C1, C3, C7 and C10": "1 H at 1.08 Å and 2 C at 1.38 to 1.40 Å (C–C–C 118 to 120°)", "C2": "1 H at 1.09 Å, 1 O at 1.44 Å and 2 C at 1.50 and 1.56 Å", "C4": "3 C (2 at 1.40 and 1 at 1.50 Å)", "C5": "2 C at 1.39 Å and 1 N at 1.46 Å", "C6": "3 F (2 at 1.34 and 1 at 1.35 Å) and 1 C at 1.51 Å", "C8": "1 H at 1.10 Å, 1 N at 1.45 Å and 2 C at 1.51 and 1.56 Å", "C9": "1 N at 1.28 Å, 1 O at 1.36 Å and 1 C at 1.48 Å", "C11": "3 H (1 at 1.08 and 2 at 1.09 Å) and 1 C at 1.48 Å", "H1, H2, H3, H4, H5, H6, H7, H8 and H9": "1 C at 1.08 to 1.10 Å", "O1": "2 C at 1.36 and 1.44 Å (107° apart)", "O2 and O3": "1 N at 1.23 Å", "N1": "2 O at 1.23 Å (123° apart) and 1 C at 1.46 Å", "N2": "2 C at 1.28 and 1.45 Å (107° apart)", "F1, F2 and F3": "1 C at 1.34 to 1.35 Å"}, "lowest_mixture_of_other_formulas": [{"formula": "NH4HF2", "space_group": "Pmna", "share_of_atoms": 0.429, "formation_energy_eV_per_atom": -1.183, "structure_is_from": "the Materials Project"}, {"formula": "C", "share_of_atoms": 0.339}, {"formula": "CO2", "space_group": "Pa-3", "share_of_atoms": 0.107, "formation_energy_eV_per_atom": -1.384, "structure_is_from": "the Materials Project"}, {"formula": "NH4HCO3", "space_group": "Pccn", "share_of_atoms": 0.089, "formation_energy_eV_per_atom": -0.965, "structure_is_from": "the Materials Project"}, {"formula": "C3H3O3N3", "space_group": "C2/c", "share_of_atoms": 0.036, "formation_energy_eV_per_atom": -0.711, "structure_is_from": "the Materials Project"}], "energy_above_that_mixture_meV_per_atom": 389}, "measured": ["Measured at an unlisted temperature: a = 5.736 Å, b = 7.686 Å, c = 15.026 Å, α = 102.60°, β = 92.77° and γ = 110.15° (Chem.Commun., 2015; COD 7117185). The relaxed volume is 9.6% smaller. In the measured cell, the relaxed fractional coordinates put every atom but H within 0.29 Å of its measured place, and every H within 0.35 Å. A measured place of H is often rough, above all where it was found with X-rays, which hardly see H and put it too near the atom that it is bonded to."], "notes_on_the_results": {"notes": ["DFT reaches this structure both by itself and after a learned potential has taken the relaxation's first steps. No distortion of lower symmetry was looked for, except any that an order of spins or orbitals brings, so the crystal may be unstable against one.", "Its volume ends 10% smaller than in the measured structure from which it began. The calculation leaves out thermal and zero-point expansion.", "The strongest bonds, judged by their lengths, form separate C₁₁H₉O₃N₂F₃ groups, and the shortest contact between those is H–H at 2.01 Å. Between atoms other than H it is O–N at 2.87 Å.", "No moments survive from a start with parallel spins.", "The band gap is indirect, from the zone-boundary point k = (0, 0.5, 0) to a point near k = (0.36, −0.13, 0.08). The least direct gap lies at the zone-boundary point k = (0, 0, 0.5). Here k is in the reciprocal axes of the conventional cell."]}, "run_times": {"relaxation_and_ground_state": ["The learned potential PET-MAD, first guess at the structure, which DFT may not use (56 atoms): 37 s on 4 vCPUs (Intel Xeon).", "r²SCAN+rVV10 single point, 2 runs (56 atoms, 18 k-points, spin-polarised): 10 to 13 s each on 16 vCPUs (AMD EPYC).", "r²SCAN+rVV10 relaxation, 5 runs (56 atoms): from 14 s (24 k-points, 2 steps) to 31 s (18 k-points, 17 steps) on 16 vCPUs (AMD EPYC), summing to 1.9 min.", "r²SCAN+rVV10 single point with band energies, 2 runs (56 atoms, 24 k-points): 17 s (bands at 46 k-points) and 21 s (bands at 84 k-points) on 16 vCPUs (AMD EPYC).", "Together these used 49 vCPU-minutes."]}}